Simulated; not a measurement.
{"material": "amorphous Ba₀.₅Y₀.₅O₁.₀₇N₀.₁₂ on Si", "family": "amorphous insulators on silicon, germanium and other cubic channels", "design": {"channel": "Si", "host": "Y", "guest": "Ba", "share": 0.5, "nitrogen": 0.1}, "what": "one periodic stack of amorphous Ba₀.₅Y₀.₅O₁.₀₇N₀.₁₂ and Si(001), with two interfaces", "formula": "Ba23Y23N7O63Si88", "method": "A stack is periodic, with two abrupt interfaces on Si(001), and has no native oxide, interlayer, hydrogen or fixed charge. The insulator has just enough extra anions to take the electrons of the faces' cut bonds. The insulator was melted and quenched between the faces by the learned potential PET-MAD, with every mass set to 25 u, under restraints that keep the channel whole, its back bonds free of anions, the anions apart and the film unpolarised. Then r²SCAN relaxed it for up to about eight steps at one k-point, with the channel's inner planes held, and lined up the two sides by the potentials at their atoms. The insulator's edges are medians over 6 cells of the glass alone, which PET-MAD quenched and r²SCAN relaxed. They are from PBE0 with 1/ε∞ of exact exchange, in one snapshot of PET-MAD's zero-point and 300 K vibrations. The channel's edges are HSE06's at r²SCAN's lattice, with the valence edge raised as spin–orbit coupling raises r²SCAN's. The code is our DFT code, but for the channel's lattice and spin–orbit shift and the glass's ε∞, which are VASP's.", "check_against_measurements": {"summary": "This method failed its check, against internal photoemission from one group on 12 channels and photoemission from seven groups on silicon. Between channels, a change in the insulator's conduction edge over the channel's valence edge was 0.68 eV off (root mean square), where 0.5 was allowed and predicting no change gives 0.70. A change of insulator was 0.69 eV off for electrons, against 0.64, and 0.87 for holes, against 0.92. Without silica, both were about twice as far off as predicting no change. Against internal photoemission, the conduction edges of insulators other than silica lay 0.5 eV too low on silicon, on average, and 0.5 eV too high on germanium. Barriers for holes were 0.7 eV too high on average, and Al₂O₃'s and HfO₂'s on silicon 0.9 to 2.3 eV too high. Nine of the alloy channels weren't compared, SiGe among them. The channel's gap, which the barrier for electrons subtracts, is unchecked, as are the density, the permittivity and the bonds.", "properties": {}}, "caveats": ["The potential feels no long-range field, and it sets where the ions near the interface end up, and so the interface's dipole. Melting eight pairs again in r²SCAN moved their mean barriers by up to 0.7 eV, and the standard errors leave that out.", "A stack has a gap if r²SCAN gives it over 0.3 eV at its one k-point. The others are averaged in, and the mean is unsound if they are the majority.", "By our own rule, a cell is partly crystallised if its cations' strongest Bragg peak is over half a perfect crystal's. Glassy ones have 0.15 to 0.4 of it, and some lie between.", "The hybrid's gaps of these glasses can miss those of real films by about 2 eV either way. Silica's is 9.9 eV against a measured 8.9 (Afanas'ev and Stesmans, 2000)."], "against_photoemission": "This very pair wasn't compared. In the check's Y₂O₃ on Si, the insulator's conduction edge over the channel's valence edge is 0.13 eV below the median of 2 series of measurements (whose values span 0.4 eV), and the barrier for holes is 0.14 eV below the median of 2 series of measurements (whose values span 0.8 eV). Nitrogen moves the valence edge, and this design may miss by another amount.", "this_stack": {"electron_barrier_ev": 0.67, "hole_barrier_ev": 1.475, "r2scan_gap_at_one_k_point_ev": 0.372}, "mean_of_all_stacks": {"electron_barrier_ev": 1.004, "hole_barrier_ev": 1.142, "percent_with_a_gap": 70.0}, "partly_crystallised": false, "strongest_bragg_peak_of_the_cations": 0.214, "mean_atom_of_the_channel_faces": {"bonds_to_insulator_anions": 1.938, "bonds_to_insulator_cations": 0.0, "bonds_along_the_face": 0.125, "share_with_under_four_bonds": 0.0}, "largest_force_left_ev_angstrom": 1.803, "quench_ps": 13.8, "structure_from_learned_potential": {"lattice_angstrom": [[10.88, 0.0, 0.0], [0.0, 10.88, 0.0], [0.0, 0.0, 35.906]], "sites_fractional": [["Si", 0.0369, 0.0229, 0.3843], ["Si", 0.2372, 0.2358, 0.3766], ["Si", 0.976, 0.4787, 0.3786], ["Si", 0.2775, 0.7844, 0.38], ["Si", 0.4855, 0.9874, 0.3837], ["Si", 0.7834, 0.2613, 0.3853], ["Si", 0.5756, 0.4969, 0.4021], ["Si", 0.743, 0.7224, 0.3774], ["Si", 0.123, 0.3747, 0.3403], ["Si", 0.3801, 0.1224, 0.3423], ["Si", 0.1305, 0.8823, 0.3427], ["Si", 0.3678, 0.6371, 0.3399], ["Si", 0.6299, 0.3746, 0.3484], ["Si", 0.8831, 0.1204, 0.3456], ["Si", 0.6226, 0.8704, 0.3446], ["Si", 0.8754, 0.6169, 0.3384], ["Si", 0.997, 0.247, 0.3035], ["Si", 0.253, 0.0024, 0.3029], ["Si", 0.0037, 0.7521, 0.3042], ["Si", 0.2497, 0.5034, 0.3035], ["Si", 0.5038, 0.2541, 0.3061], ["Si", 0.7507, 0.9984, 0.3062], ["Si", 0.5005, 0.7513, 0.3035], ["Si", 0.7449, 0.4936, 0.3035], ["Si", 0.125, 0.125, 0.2651], ["Si", 0.375, 0.375, 0.2651], ["Si", 0.125, 0.625, 0.2651], ["Si", 0.375, 0.875, 0.2651], ["Si", 0.625, 0.125, 0.2651], ["Si", 0.875, 0.375, 0.2651], ["Si", 0.625, 0.625, 0.2651], ["Si", 0.875, 0.875, 0.2651], ["Si", 0.0, 0.0, 0.2272], ["Si", 0.25, 0.25, 0.2272], ["Si", 0.0, 0.5, 0.2272], ["Si", 0.25, 0.75, 0.2272], ["Si", 0.5, 0.0, 0.2272], ["Si", 0.75, 0.25, 0.2272], ["Si", 0.5, 0.5, 0.2272], ["Si", 0.75, 0.75, 0.2272], ["Si", 0.125, 0.375, 0.1894], ["Si", 0.375, 0.125, 0.1894], ["Si", 0.125, 0.875, 0.1894], ["Si", 0.375, 0.625, 0.1894], ["Si", 0.625, 0.375, 0.1894], ["Si", 0.875, 0.125, 0.1894], ["Si", 0.625, 0.875, 0.1894], ["Si", 0.875, 0.625, 0.1894], ["Si", 0.0, 0.25, 0.1515], ["Si", 0.25, 0.0, 0.1515], ["Si", 0.0, 0.75, 0.1515], ["Si", 0.25, 0.5, 0.1515], ["Si", 0.5, 0.25, 0.1515], ["Si", 0.75, 0.0, 0.1515], ["Si", 0.5, 0.75, 0.1515], ["Si", 0.75, 0.5, 0.1515], ["Si", 0.125, 0.125, 0.1136], ["Si", 0.375, 0.375, 0.1136], ["Si", 0.125, 0.625, 0.1136], ["Si", 0.375, 0.875, 0.1136], ["Si", 0.625, 0.125, 0.1136], ["Si", 0.875, 0.375, 0.1136], ["Si", 0.625, 0.625, 0.1136], ["Si", 0.875, 0.875, 0.1136], ["Si", 0.0024, 0.9987, 0.0741], ["Si", 0.2483, 0.2494, 0.0756], ["Si", 0.9981, 0.5039, 0.0737], ["Si", 0.2469, 0.7511, 0.0759], ["Si", 0.5013, 0.9979, 0.0777], ["Si", 0.7519, 0.2488, 0.078], ["Si", 0.4991, 0.5032, 0.0753], ["Si", 0.7492, 0.7476, 0.0737], ["Si", 0.1293, 0.3773, 0.0372], ["Si", 0.3767, 0.1196, 0.0408], ["Si", 0.1317, 0.8763, 0.035], ["Si", 0.3721, 0.6294, 0.0378], ["Si", 0.6282, 0.3718, 0.0412], ["Si", 0.8718, 0.1272, 0.0392], ["Si", 0.6167, 0.8738, 0.0382], ["Si", 0.874, 0.6294, 0.0323], ["Si", 0.9824, 0.2684, 0.0015], ["Si", 0.2987, 0.9663, 0.0006], ["Si", 0.0333, 0.7405, 0.9909], ["Si", 0.2404, 0.5182, 0.9966], ["Si", 0.5202, 0.2282, 0.0053], ["Si", 0.7236, 0.0214, 0.0024], ["Si", 0.4551, 0.7866, 0.9997], ["Si", 0.7629, 0.4639, 0.9983], ["Ba", 0.7716, 0.9678, 0.4515], ["Y", 0.2197, 0.4601, 0.5329], ["Y", 0.1508, 0.7901, 0.5824], ["O", 0.2082, 0.2557, 0.525], ["Ba", 0.311, 0.8729, 0.9072], ["O", 0.8261, 0.9872, 0.5253], ["Y", 0.6576, 0.0954, 0.5488], ["Ba", 0.6004, 0.3253, 0.8378], ["Ba", 0.2477, 0.3277, 0.7567], ["Y", 0.9619, 0.7294, 0.6612], ["O", 0.272, 0.0218, 0.9598], ["O", 0.5936, 0.7863, 0.5015], ["O", 0.2844, 0.3124, 0.4132], ["O", 0.5261, 0.0874, 0.5011], ["O", 0.4726, 0.431, 0.7889], ["N", 0.97, 0.6924, 0.7207], ["Y", 0.7782, 0.7736, 0.528], ["O", 0.4909, 0.7295, 0.9594], ["O", 0.9268, 0.6819, 0.823], ["O", 0.144, 0.6361, 0.8725], ["O", 0.7947, 0.8287, 0.8827], ["O", 0.6629, 0.9087, 0.5794], ["O", 0.445, 0.5555, 0.4141], ["O", 0.6101, 0.418, 0.44], ["Y", 0.4804, 0.2702, 0.6459], ["O", 0.0005, 0.4301, 0.5229], ["Ba", 0.8333, 0.4831, 0.4779], ["O", 0.321, 0.8575, 0.5542], ["Y", 0.5702, 0.164, 0.9247], ["O", 0.6907, 0.4871, 0.9591], ["O", 0.6344, 0.404, 0.6221], ["O", 0.8305, 0.7957, 0.406], ["O", 0.0424, 0.3865, 0.897], ["Y", 0.5976, 0.3953, 0.5604], ["Ba", 0.9813, 0.2136, 0.5483], ["O", 0.752, 0.1995, 0.4259], ["Ba", 0.2436, 0.2528, 0.9282], ["O", 0.8332, 0.2574, 0.6866], ["Y", 0.8232, 0.3214, 0.6316], ["O", 0.8516, 0.9017, 0.6476], ["Y", 0.0048, 0.4972, 0.8397], ["Ba", 0.4201, 0.6227, 0.8202], ["N", 0.0181, 0.7708, 0.9461], ["Ba", 0.4125, 0.9095, 0.4804], ["O", 0.2131, 0.73, 0.4182], ["O", 0.6713, 0.6161, 0.4027], ["O", 0.0843, 0.0055, 0.5902], ["Ba", 0.744, 0.7371, 0.9471], ["O", 0.8793, 0.3726, 0.9853], ["O", 0.4961, 0.0159, 0.8919], ["Ba", 0.4905, 0.7277, 0.5743], ["Ba", 0.7703, 0.724, 0.7575], ["Ba", 0.4968, 0.5816, 0.4837], ["N", 0.8054, 0.4352, 0.847], ["Ba", 0.0916, 0.1563, 0.656], ["O", 0.432, 0.4908, 0.5457], ["Y", 0.2517, 0.5205, 0.4158], ["O", 0.4437, 0.5252, 0.6675], ["O", 0.3506, 0.6333, 0.7449], ["N", 0.2798, 0.4887, 0.9524], ["O", 0.5353, 0.0459, 0.4225], ["O", 0.6723, 0.5581, 0.7167], ["Ba", 0.9291, 0.4432, 0.7223], ["O", 0.1038, 0.9404, 0.8799], ["Ba", 0.6605, 0.1675, 0.7197], ["Ba", 0.1972, 0.4635, 0.641], ["O", 0.9356, 0.7623, 0.5732], ["Y", 0.9467, 0.5487, 0.5767], ["O", 0.2523, 0.4997, 0.4736], ["Y", 0.8948, 0.958, 0.5885], ["O", 0.0313, 0.5452, 0.4166], ["O", 0.4802, 0.297, 0.7101], ["O", 0.4608, 0.2951, 0.9693], ["Y", 0.6571, 0.5763, 0.6557], ["O", 0.2939, 0.2397, 0.6315], ["N", 0.6177, 0.124, 0.9875], ["O", 0.8988, 0.7279, 0.4808], ["O", 0.7348, 0.5684, 0.5433], ["O", 0.477, 0.3231, 0.8977], ["N", 0.1483, 0.5855, 0.5767], ["Y", 0.4891, 0.4871, 0.9329], ["O", 0.6235, 0.7405, 0.8163], ["Y", 0.0048, 0.7526, 0.4325], ["O", 0.3801, 0.8829, 0.3973], ["Y", 0.0928, 0.5636, 0.9258], ["O", 0.0061, 0.9634, 0.4251], ["Ba", 0.1228, 0.2658, 0.4629], ["O", 0.006, 0.3321, 0.6077], ["O", 0.0432, 0.2065, 0.966], ["Ba", 0.3154, 0.1094, 0.5689], ["Y", 0.4899, 0.4886, 0.7286], ["O", 0.1579, 0.759, 0.6433], ["O", 0.6823, 0.2869, 0.5128], ["O", 0.8849, 0.372, 0.3974], ["O", 0.5286, 0.2143, 0.5817], ["Ba", 0.1258, 0.6939, 0.7694], ["Ba", 0.3567, 0.7411, 0.6814], ["O", 0.5698, 0.7615, 0.6473], ["Y", 0.5858, 0.2242, 0.461], ["O", 0.5623, 0.5788, 0.8835], ["Ba", 0.9476, 0.0418, 0.9243], ["O", 0.566, 0.091, 0.6635], ["Y", 0.6578, 0.9354, 0.6386], ["O", 0.7924, 0.9534, 0.9693], ["O", 0.1245, 0.3353, 0.7017], ["O", 0.8908, 0.5896, 0.9037], ["O", 0.1155, 0.6091, 0.9935], ["N", 0.8668, 0.5506, 0.6405], ["O", 0.8025, 0.146, 0.595], ["Ba", 0.6535, 0.9514, 0.8478], ["O", 0.1354, 0.1363, 0.3952], ["Y", 0.8416, 0.3835, 0.9062], ["Y", 0.7393, 0.6338, 0.8561], ["Y", 0.9942, 0.7808, 0.8765], ["O", 0.7488, 0.2001, 0.9015], ["O", 0.0956, 0.4636, 0.7875]]}, "structure_after_r2scan": {"lattice_angstrom": [[10.88, 0.0, 0.0], [0.0, 10.88, 0.0], [0.0, 0.0, 35.906]], "sites_fractional": [["Si", 0.0329, 0.0255, 0.3822], ["Si", 0.2318, 0.2424, 0.3767], ["Si", 0.974, 0.4846, 0.3776], ["Si", 0.2707, 0.7924, 0.3808], ["Si", 0.4811, 0.9927, 0.3829], ["Si", 0.7836, 0.2655, 0.3836], ["Si", 0.565, 0.4955, 0.3926], ["Si", 0.7374, 0.7245, 0.3768], ["Si", 0.1195, 0.3784, 0.3401], ["Si", 0.3776, 0.129, 0.3426], ["Si", 0.1282, 0.8838, 0.3412], ["Si", 0.3682, 0.637, 0.3452], ["Si", 0.6353, 0.3706, 0.3441], ["Si", 0.8811, 0.1221, 0.3445], ["Si", 0.6218, 0.876, 0.3451], ["Si", 0.8722, 0.6213, 0.338], ["Si", 0.9971, 0.2478, 0.303], ["Si", 0.2539, 0.0054, 0.3028], ["Si", 0.003, 0.7518, 0.3037], ["Si", 0.2525, 0.5028, 0.3049], ["Si", 0.5032, 0.2526, 0.3047], ["Si", 0.7502, 0.9991, 0.3055], ["Si", 0.5028, 0.7504, 0.3052], ["Si", 0.7479, 0.4953, 0.3021], ["Si", 0.125, 0.125, 0.2651], ["Si", 0.375, 0.375, 0.2651], ["Si", 0.125, 0.625, 0.2651], ["Si", 0.375, 0.875, 0.2651], ["Si", 0.625, 0.125, 0.2651], ["Si", 0.875, 0.375, 0.2651], ["Si", 0.625, 0.625, 0.2651], ["Si", 0.875, 0.875, 0.2651], ["Si", 0.0, 0.0, 0.2272], ["Si", 0.25, 0.25, 0.2272], ["Si", 0.0, 0.5, 0.2272], ["Si", 0.25, 0.75, 0.2272], ["Si", 0.5, 0.0, 0.2272], ["Si", 0.75, 0.25, 0.2272], ["Si", 0.5, 0.5, 0.2272], ["Si", 0.75, 0.75, 0.2272], ["Si", 0.125, 0.375, 0.1894], ["Si", 0.375, 0.125, 0.1894], ["Si", 0.125, 0.875, 0.1894], ["Si", 0.375, 0.625, 0.1894], ["Si", 0.625, 0.375, 0.1894], ["Si", 0.875, 0.125, 0.1894], ["Si", 0.625, 0.875, 0.1894], ["Si", 0.875, 0.625, 0.1894], ["Si", 0.0, 0.25, 0.1515], ["Si", 0.25, 0.0, 0.1515], ["Si", 0.0, 0.75, 0.1515], ["Si", 0.25, 0.5, 0.1515], ["Si", 0.5, 0.25, 0.1515], ["Si", 0.75, 0.0, 0.1515], ["Si", 0.5, 0.75, 0.1515], ["Si", 0.75, 0.5, 0.1515], ["Si", 0.125, 0.125, 0.1136], ["Si", 0.375, 0.375, 0.1136], ["Si", 0.125, 0.625, 0.1136], ["Si", 0.375, 0.875, 0.1136], ["Si", 0.625, 0.125, 0.1136], ["Si", 0.875, 0.375, 0.1136], ["Si", 0.625, 0.625, 0.1136], ["Si", 0.875, 0.875, 0.1136], ["Si", 0.002, 0.9993, 0.0737], ["Si", 0.2474, 0.2482, 0.0753], ["Si", 0.998, 0.5039, 0.0736], ["Si", 0.2483, 0.7496, 0.0758], ["Si", 0.5006, 0.9986, 0.0767], ["Si", 0.7535, 0.2472, 0.0774], ["Si", 0.4985, 0.5034, 0.0757], ["Si", 0.748, 0.7498, 0.0735], ["Si", 0.1293, 0.3773, 0.0366], ["Si", 0.3747, 0.1204, 0.0394], ["Si", 0.1298, 0.8727, 0.0352], ["Si", 0.3741, 0.6288, 0.0369], ["Si", 0.6251, 0.371, 0.0423], ["Si", 0.8727, 0.126, 0.037], ["Si", 0.6177, 0.8755, 0.0365], ["Si", 0.8717, 0.6292, 0.0326], ["Si", 0.9754, 0.2793, 0.0001], ["Si", 0.2948, 0.9624, 0.0012], ["Si", 0.0316, 0.7317, 0.9923], ["Si", 0.2418, 0.5157, 0.9966], ["Si", 0.5201, 0.2313, 0.005], ["Si", 0.7218, 0.0251, 0.0001], ["Si", 0.4536, 0.7883, 0.999], ["Si", 0.7533, 0.4688, 0.9999], ["Ba", 0.7587, 0.9693, 0.4533], ["Y", 0.2318, 0.47, 0.5285], ["Y", 0.1603, 0.7982, 0.5799], ["O", 0.2359, 0.2585, 0.5201], ["Ba", 0.3219, 0.8676, 0.9091], ["O", 0.836, 0.996, 0.5242], ["Y", 0.6717, 0.1045, 0.5488], ["Ba", 0.5926, 0.3437, 0.8404], ["Ba", 0.2565, 0.3352, 0.7607], ["Y", 0.9735, 0.7503, 0.6623], ["O", 0.2545, 0.0154, 0.96], ["O", 0.6071, 0.7936, 0.5012], ["O", 0.2679, 0.3179, 0.4148], ["O", 0.5568, 0.0858, 0.4982], ["O", 0.4582, 0.4407, 0.7847], ["N", 0.9874, 0.711, 0.7211], ["Y", 0.7913, 0.7845, 0.5299], ["O", 0.4868, 0.7363, 0.9574], ["O", 0.934, 0.6892, 0.8226], ["O", 0.1464, 0.6399, 0.8725], ["O", 0.7991, 0.8171, 0.8846], ["O", 0.6743, 0.925, 0.5798], ["O", 0.4249, 0.5581, 0.3911], ["O", 0.5723, 0.421, 0.4317], ["Y", 0.4909, 0.2798, 0.6449], ["O", 0.0306, 0.4172, 0.5082], ["Ba", 0.8456, 0.4892, 0.4789], ["O", 0.334, 0.8702, 0.5524], ["Y", 0.5671, 0.1672, 0.9241], ["O", 0.674, 0.4988, 0.9626], ["O", 0.6379, 0.4201, 0.6223], ["O", 0.8198, 0.7896, 0.4085], ["O", 0.0568, 0.386, 0.8898], ["Y", 0.6081, 0.407, 0.56], ["Ba", 0.0026, 0.2296, 0.5506], ["O", 0.7469, 0.2082, 0.4241], ["Ba", 0.2455, 0.2555, 0.9272], ["O", 0.8545, 0.2715, 0.6848], ["Y", 0.8279, 0.3428, 0.6316], ["O", 0.8682, 0.9236, 0.6466], ["Y", 0.0144, 0.5028, 0.8377], ["Ba", 0.4314, 0.6395, 0.8215], ["N", 0.0192, 0.764, 0.9467], ["Ba", 0.4173, 0.9179, 0.4845], ["O", 0.2077, 0.7358, 0.4183], ["O", 0.6538, 0.6179, 0.3989], ["O", 0.0974, 0.0227, 0.586], ["Ba", 0.746, 0.7366, 0.9496], ["O", 0.8688, 0.3796, 0.9861], ["O", 0.4992, 0.0134, 0.8923], ["Ba", 0.499, 0.7382, 0.5766], ["Ba", 0.7838, 0.7209, 0.763], ["Ba", 0.519, 0.5889, 0.4812], ["N", 0.8167, 0.4358, 0.8422], ["Ba", 0.0957, 0.1843, 0.659], ["O", 0.4509, 0.5088, 0.5431], ["Y", 0.2392, 0.5248, 0.4202], ["O", 0.4453, 0.5627, 0.6662], ["O", 0.3671, 0.6713, 0.7444], ["N", 0.28, 0.4897, 0.9517], ["O", 0.5292, 0.0538, 0.4213], ["O", 0.6766, 0.5667, 0.7164], ["Ba", 0.9504, 0.4657, 0.7225], ["O", 0.1103, 0.9401, 0.8801], ["Ba", 0.6729, 0.2077, 0.7216], ["Ba", 0.2182, 0.4899, 0.641], ["O", 0.9474, 0.7805, 0.5731], ["Y", 0.9519, 0.566, 0.5808], ["O", 0.2901, 0.5412, 0.4742], ["Y", 0.9089, 0.9753, 0.5883], ["O", 0.0297, 0.5526, 0.4153], ["O", 0.4918, 0.3223, 0.7051], ["O", 0.4623, 0.3003, 0.9687], ["Y", 0.6617, 0.5953, 0.6571], ["O", 0.3024, 0.2563, 0.6286], ["N", 0.6185, 0.1293, 0.986], ["O", 0.9051, 0.7371, 0.4816], ["O", 0.7633, 0.5747, 0.5447], ["O", 0.4633, 0.3206, 0.8971], ["N", 0.1567, 0.5952, 0.5712], ["Y", 0.4862, 0.4846, 0.9333], ["O", 0.6353, 0.7491, 0.8175], ["Y", 0.0007, 0.7621, 0.4324], ["O", 0.3774, 0.8869, 0.3966], ["Y", 0.0939, 0.5593, 0.9252], ["O", 0.0003, 0.9701, 0.4234], ["Ba", 0.1171, 0.2319, 0.4642], ["O", 0.0027, 0.3653, 0.6036], ["O", 0.032, 0.2347, 0.9609], ["Ba", 0.3255, 0.1198, 0.5701], ["Y", 0.4878, 0.5138, 0.7277], ["O", 0.1674, 0.7684, 0.6398], ["O", 0.6791, 0.3158, 0.5078], ["O", 0.8821, 0.3776, 0.3954], ["O", 0.5409, 0.2261, 0.5792], ["Ba", 0.1384, 0.7128, 0.7723], ["Ba", 0.365, 0.7745, 0.6826], ["O", 0.5839, 0.7835, 0.6477], ["Y", 0.5838, 0.2351, 0.4594], ["O", 0.5656, 0.5627, 0.8795], ["Ba", 0.9964, 0.0143, 0.9392], ["O", 0.5834, 0.1104, 0.6645], ["Y", 0.6734, 0.9544, 0.6398], ["O", 0.7862, 0.961, 0.9646], ["O", 0.144, 0.356, 0.6999], ["O", 0.8907, 0.574, 0.9042], ["O", 0.1144, 0.6024, 0.9926], ["N", 0.8708, 0.5734, 0.6398], ["O", 0.8152, 0.1673, 0.5921], ["Ba", 0.6771, 0.9652, 0.8535], ["O", 0.134, 0.1355, 0.3923], ["Y", 0.8587, 0.3683, 0.9002], ["Y", 0.7477, 0.6314, 0.8581], ["Y", 0.9995, 0.7831, 0.8777], ["O", 0.7283, 0.2089, 0.8927], ["O", 0.1035, 0.4798, 0.7834]]}, "definitions": "The barrier for holes is the channel's valence edge less the insulator's, and that for electrons is the insulator's conduction edge less the channel's. By our own rule, the glass's valence edge passes over one filled level for every 20 anions, which in oxides usually puts it 0.2 to 0.7 eV under the highest, and with nitrogen can put it further. Its conduction edge passes over up to as many empty levels that are spread over fewer than ten atoms.", "run_times": ["r²SCAN and HSE06 on the channel's crystal in our DFT code (8 atoms): 26 s on 16 vCPUs (Intel Xeon).", "melt, quench and vibrations of the glass with PET-MAD, 6 runs (92 atoms): 1,623 to 1,756 s each on 4 vCPUs (AMD EPYC).", "r²SCAN relaxation of the glass in our DFT code, 6 runs (92 atoms): 208 to 946 s each on 16 vCPUs (AMD EPYC, Intel Xeon).", "levels of the glass in our DFT code, once with HSE06 and twice with dielectric-dependent PBE0, 6 runs (92 atoms): 275 to 505 s each on 16 vCPUs (AMD EPYC, Intel Xeon).", "melt and quench of the insulator on the channel with PET-MAD, 10 runs (204 atoms): 777 to 1,339 s each on 16 vCPUs (AMD EPYC).", "r²SCAN relaxation of the stack in our DFT code, 10 runs (204 atoms): 144 to 577 s each on 16 vCPUs (AMD EPYC, Intel Xeon)."]}